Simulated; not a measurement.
{"formula": "GeSb2Te4", "space_group": "R3m", "property": "Bader charges", "method": {"name": "r²SCAN+rVV10, with Bader's analysis of the density", "program": "our DFT code", "known_error": "In our tests on over 100 crystals, our DFT code's and VASP's mean charges of an element differed by 0.01 e in the median, and by about 0.3 e at most, in perchlorates, where our DFT code's match a calculation with all the electrons."}, "notes": ["Sites are numbered by element in the order of the structure's list, and are given only where an element's atoms differ by 0.05 e or more.", "A Bader charge is not an oxidation state: in a salt it's usually smaller, and in an alloy it also counts how the atoms share the space.", "Our own script averages the atoms' charges, and gives any maximum of the density on a bond between two like atoms of a non-metal or metalloid to those atoms.", "The values leave out spin–orbit coupling.", "The remaining notes are on the crystal's structure and ground state.", "Without spin–orbit coupling, a narrow gap in r²SCAN+rVV10 of a compound of Sb, Te, Hg or Tl can be too wide as well as too narrow.", "With spin–orbit coupling a gap in r²SCAN+rVV10 is usually too narrow, so it needn't be nearer the real one than the gap without."], "caution": "The crystal's structure or ground state is in some doubt; see the notes after the results.", "values": {"mean_charges_e": {"Ge": 0.37, "Sb": 0.57, "Te": -0.38}, "charges_of_unlike_sites_e": {"Te1": -0.36, "Te2": -0.3, "Te3": -0.37, "Te4": -0.49}, "mean_basin_volumes_Å3": {"Ge": 21.7, "Sb": 25.7, "Te": 36.2}}, "structure": {"cell": {"a": 4.243, "c": 41.948}, "sites": [["Ge", "3a", 0, 0, 0], ["Sb", "3a", 0, 0, 0.1452], ["Sb", "3a", 0, 0, 0.5739], ["Te", "3a", 0, 0, 0.2821], ["Te", "3a", 0, 0, 0.4379], ["Te", "3a", 0, 0, 0.7], ["Te", "3a", 0, 0, 0.8603]], "relaxed_in": "r²SCAN+rVV10", "starting_structure": "a calculated one from the Materials Project"}, "ground_state": {"method": "r²SCAN+rVV10", "program": "our DFT code", "energy_above_hull_meV_per_atom": 15, "magnetic_order": "none"}, "notes_on_the_results": {"notes": ["The remaining notes are on the crystal's structure and ground state.", "Another structure of this formula, one from Alexandria in space group R-3m, lies 7 meV per atom below the crystal."]}, "run_times": {"this_property": ["Our DFT code, r²SCAN+rVV10 single point with Bader charges (7 atoms, 196 k-points): 26 s on 4 vCPUs (AMD EPYC)."]}}